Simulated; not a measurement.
{"formula": "Ca3Cu2Zn2As4", "space_group": "P-3m1", "property": "spin–orbit splittings at the band edges", "method": {"name": "r²SCAN with spin–orbit coupling", "program": "dft", "known_error": "In our tests on 11 semiconductors with no atom heavier than tellurium, r²SCAN's split-off energies were typically 5% under the measured ones (in Carrier and Wei, arXiv:cond-mat/0403409), while its gaps are usually too narrow, and its spin splittings have had only one test against measurement (Sakano et al., arXiv:1205.3005)."}, "notes": ["The bands, and so the gap, were made self-consistent with spin–orbit coupling, with no atom moved.", "The crystal has an inversion, which with time reversal keeps every level twofold, so no band's spins are split."], "caution": "The crystal's structure or ground state is in some doubt; see the notes after the results.", "values": {"r²SCAN_gap_without_the_coupling_eV": 0.21, "r²SCAN_gap_with_the_coupling_eV": 0.17, "valence_top_at": "Γ", "conduction_bottom_at": "A", "valence_spin_splitting_meV": 0, "valence_spin_splitting_coefficient_α_eV_Å": 0, "conduction_spin_splitting_meV": 0, "conduction_spin_splitting_coefficient_α_eV_Å": 0}, "structure": {"cell": {"a": 4.155, "c": 14.911}, "sites": [["Ca", "1a", 0, 0, 0], ["Ca", "2c", 0, 0, 0.2661], ["Cu", "2d", "1/3", "2/3", 0.1347], ["Zn", "2d", "1/3", "2/3", 0.5616], ["As", "2d", "1/3", "2/3", 0.3876], ["As", "2d", "1/3", "2/3", 0.8669]], "relaxed_in": "r²SCAN", "starting_structure": "a calculated one from the Open Quantum Materials Database"}, "ground_state": {"method": "r²SCAN", "program": "dft", "energy_above_hull_meV_per_atom": 0, "magnetic_order": "none"}, "notes_on_the_results": {"notes": ["Without the coupling, neither edge is a threefold level that lies clear of the other bands, so no split-off energy is given.", "The remaining notes are on the crystal's structure and ground state.", "In r²SCAN, a gap as narrow as this crystal's is often half the real one, or less."]}, "run_times": {"this_property": ["r²SCAN+SOC single point with band energies (11 atoms, 98 k-points, with a search for the band edges over many further k-points): 13 s on 16 vCPUs (AMD EPYC)."]}}